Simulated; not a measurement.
{"material": "Ag(111) on CoSi(110) (FeSi structure)", "family": "metal films on silicides and a germanide", "design": {"metal": "Ag(111)", "substrate": "CoSi(110)"}, "interface": "Ag(111) on CoSi(110) (FeSi structure)", "metal_structure": "fcc", "model": "A clean film on a clean face, at 0 K. It is strained to a common cell with at least six of its atoms to a layer, and never to a smaller one or a multiple of that, even where the two lattices match, so it usually meets the face at many different sites. The work of adhesion is the work to part them, or twice the metal's surface energy if that is less. The contact angle follows from it by the Young–Dupré equation.", "method": "r²SCAN+rVV10 with PAW at 450 eV, in the DFT code. The learned potential PET-MAD searched for the face's reconstruction and the film's placing, and DFT relaxed the lowest that it found, with the ceramic's lower half held and the film's outer layers rigid. There is no dipole correction. Each material's crystal and surface energy, and an insulator's band edges, were calculated once beforehand, and aren't among this design's timed runs.", "check_against_measurements": {"summary": "No measurement of wetting was found for these crystals, so the values are unchecked. On insulating oxides and halides, the same method's changes were 0.73 J/m² off, against 0.84 for predicting none.", "properties": {}}, "work_of_adhesion_J_per_m2": 2.07, "work_to_part_J_per_m2": 2.07, "work_to_part_before_sides_relax_J_per_m2": 2.29, "work_to_part_by_PET_MAD_J_per_m2": 1.63, "given_back_as_sides_relax_J_per_m2": {"film": 0.17, "ceramic": 0.05}, "contact_angle_degrees": 48, "metal_surface_energy_J_per_m2": 1.24, "ceramic_surface_energy_mean_of_both_faces_J_per_m2": 2.45, "first_layer_above_highest_ceramic_atom_angstrom": 1.76, "first_layer_to_nearest_ceramic_atom": {"Ag–Si": {"least_angstrom": 2.36, "mean_angstrom": 2.57, "film_atoms": 11, "film_atoms_near_the_least": 10, "near_means_within_angstrom": 0.35}, "Ag–Co": {"least_angstrom": 2.62, "mean_angstrom": 2.96, "film_atoms": 11, "film_atoms_near_the_least": 7, "near_means_within_angstrom": 0.35}}, "in_the_top_angstrom_of_a_cell_of_the_bare_face": "2 Si and 1 Co", "area_angstrom2": 81.2, "film_principal_strains": [0.0464, -0.0187], "angle_as_laid_between_film_shortest_in_plane_bond_and_face_shortest_repeat_degrees": 11.4, "k_mesh": [4, 3, 1], "crystals": ["CoSi is indexed in P213, with a = 4.376 Å, as DFT relaxed it. It started from the Crystallography Open Database's entry 1010036, which PET-MAD relaxed first."], "structure_relaxed_by_PET_MAD": {"cell_angstrom": [[-6.188, 4.376, 0.0], [-6.188, -8.751, 0.0], [0.0, 0.0, 28.675]], "elements": ["Si", "Si", "Si", "Co", "Co", "Co", "Si", "Si", "Si", "Co", "Co", "Co", "Co", "Co", "Co", "Co", "Co", "Co", "Si", "Si", "Si", "Si", "Si", "Si", "Si", "Si", "Si", "Co", "Co", "Co", "Si", "Si", "Si", "Co", "Co", "Co", "Co", "Co", "Co", "Co", "Co", "Co", "Si", "Si", "Si", "Si", "Si", "Si", "Si", "Si", "Si", "Co", "Co", "Co", "Si", "Si", "Si", "Co", "Co", "Co", "Co", "Co", "Co", "Co", "Co", "Co", "Si", "Si", "Si", "Si", "Si", "Si", "Ag", "Ag", "Ag", "Ag", "Ag", "Ag", "Ag", "Ag", "Ag", "Ag", "Ag", "Ag", "Ag", "Ag", "Ag", "Ag", "Ag", "Ag", "Ag", "Ag", "Ag", "Ag", "Ag", "Ag", "Ag", "Ag", "Ag", "Ag", "Ag", "Ag", "Ag", "Ag", "Ag", "Ag", "Ag", "Ag", "Ag", "Ag", "Ag", "Ag", "Ag", "Ag", "Ag", "Ag"], "positions_angstrom": [[-9.147, -1.719, 5.5], [-9.147, -6.095, 5.5], [-2.959, -1.719, 5.5], [-8.607, -3.887, 6.094], [-2.418, 0.489, 6.094], [-8.607, 0.489, 6.094], [-6.723, -2.634, 6.042], [-6.723, -7.01, 6.042], [-6.723, 1.741, 6.042], [-6.255, -0.49, 6.728], [-6.255, -4.866, 6.728], [-6.255, 3.885, 6.728], [-10.795, -2.628, 6.892], [-4.607, 1.748, 6.892], [-4.607, -2.628, 6.892], [-8.393, -1.712, 7.656], [-8.393, -6.088, 7.656], [-2.205, -1.712, 7.656], [-4.101, -4.767, 7.426], [-10.289, -4.767, 7.426], [-4.101, -0.392, 7.426], [-7.729, -3.953, 8.167], [-1.541, 0.422, 8.167], [-7.729, 0.422, 8.167], [-6.16, -1.776, 8.536], [-6.16, -6.151, 8.536], [-6.16, 2.6, 8.536], [-11.71, -3.904, 9.136], [-5.522, 0.472, 9.136], [-5.522, -3.904, 9.136], [-9.87, -2.592, 9.112], [-3.682, 1.784, 9.112], [-3.682, -2.592, 9.112], [-9.282, -0.456, 9.768], [-9.282, -4.831, 9.768], [-3.094, -0.456, 9.768], [-7.727, -2.644, 10.03], [-7.719, -7.02, 10.023], [-7.729, 1.724, 10.033], [-5.294, -6.083, 10.665], [-5.298, 2.649, 10.657], [-5.306, -1.719, 10.672], [-7.151, -0.405, 10.691], [-7.146, -4.77, 10.682], [-0.957, -0.415, 10.663], [-10.839, -3.962, 11.258], [-4.666, 0.406, 11.259], [-4.665, -3.946, 11.27], [-9.289, -1.77, 11.64], [-9.288, -6.159, 11.605], [-3.099, -1.766, 11.65], [-8.624, -3.897, 12.168], [-2.428, 0.46, 12.154], [-8.634, 0.473, 12.182], [-6.74, -2.575, 12.362], [-6.713, -6.957, 12.26], [-6.736, 1.795, 12.339], [-6.213, -0.44, 12.907], [-6.222, -4.813, 12.911], [-6.162, 3.917, 12.849], [-10.791, -2.688, 13.114], [-4.592, 1.708, 13.072], [-4.605, -2.653, 13.11], [-8.429, -1.698, 13.738], [-8.353, -6.102, 13.639], [-2.194, -1.654, 13.744], [-4.132, -4.813, 13.747], [-10.256, -4.852, 13.77], [-4.084, -0.392, 13.775], [-7.864, -3.936, 14.291], [-1.475, 0.504, 14.188], [-7.815, 0.486, 14.267], [-4.216, -1.854, 15.888], [-7.668, 1.868, 16.296], [-4.981, 1.048, 15.819], [-6.261, -3.805, 16.151], [-3.544, -4.587, 16.198], [-6.992, -1.134, 16.03], [-9.01, -5.744, 16.166], [-6.22, -6.459, 15.452], [-9.666, -2.954, 15.906], [-8.491, -8.548, 16.404], [-11.866, -4.887, 15.806], [-5.446, -0.518, 18.345], [-2.689, -1.376, 18.581], [-5.983, 2.29, 18.432], [-7.771, -2.564, 18.389], [-4.874, -3.291, 18.476], [-8.23, 0.215, 18.532], [-10.017, -4.469, 18.438], [-7.188, -5.326, 18.411], [-10.605, -1.729, 18.412], [-9.463, -7.257, 18.562], [-6.577, -8.063, 18.395], [-6.678, 0.682, 20.822], [-3.865, -0.113, 20.822], [-1.052, -0.909, 20.822], [-8.928, -1.306, 20.822], [-6.115, -2.102, 20.822], [-3.302, -2.898, 20.822], [-11.178, -3.295, 20.822], [-8.365, -4.091, 20.822], [-5.552, -4.886, 20.822], [-10.615, -6.08, 20.822], [-7.803, -6.876, 20.822], [-4.427, -1.704, 23.175], [-7.803, 1.876, 23.175], [-4.99, 1.08, 23.175], [-6.678, -3.693, 23.175], [-3.865, -4.489, 23.175], [-7.24, -0.909, 23.175], [-8.928, -5.682, 23.175], [-6.115, -6.478, 23.175], [-9.49, -2.898, 23.175], [-8.365, -8.467, 23.175], [-11.74, -4.886, 23.175]]}, "structure_relaxed_by_DFT": {"cell_angstrom": [[-6.188, 4.376, 0.0], [-6.188, -8.751, 0.0], [0.0, 0.0, 28.675]], "elements": ["Si", "Si", "Si", "Co", "Co", "Co", "Si", "Si", "Si", "Co", "Co", "Co", "Co", "Co", "Co", "Co", "Co", "Co", "Si", "Si", "Si", "Si", "Si", "Si", "Si", "Si", "Si", "Co", "Co", "Co", "Si", "Si", "Si", "Co", "Co", "Co", "Co", "Co", "Co", "Co", "Co", "Co", "Si", "Si", "Si", "Si", "Si", "Si", "Si", "Si", "Si", "Co", "Co", "Co", "Si", "Si", "Si", "Co", "Co", "Co", "Co", "Co", "Co", "Co", "Co", "Co", "Si", "Si", "Si", "Si", "Si", "Si", "Ag", "Ag", "Ag", "Ag", "Ag", "Ag", "Ag", "Ag", "Ag", "Ag", "Ag", "Ag", "Ag", "Ag", "Ag", "Ag", "Ag", "Ag", "Ag", "Ag", "Ag", "Ag", "Ag", "Ag", "Ag", "Ag", "Ag", "Ag", "Ag", "Ag", "Ag", "Ag", "Ag", "Ag", "Ag", "Ag", "Ag", "Ag", "Ag", "Ag", "Ag", "Ag", "Ag", "Ag"], "positions_angstrom": [[-9.147, -1.719, 5.5], [-9.147, -6.095, 5.5], [-2.959, -1.719, 5.5], [-8.607, -3.887, 6.094], [-2.418, 0.489, 6.094], [-8.607, 0.489, 6.094], [-6.723, -2.634, 6.042], [-6.723, -7.01, 6.042], [-6.723, 1.741, 6.042], [-6.255, -0.49, 6.728], [-6.255, -4.866, 6.728], [-6.255, 3.885, 6.728], [-10.795, -2.628, 6.892], [-4.607, 1.748, 6.892], [-4.607, -2.628, 6.892], [-8.393, -1.712, 7.656], [-8.393, -6.088, 7.656], [-2.205, -1.712, 7.656], [-4.101, -4.767, 7.426], [-10.289, -4.767, 7.426], [-4.101, -0.392, 7.426], [-7.729, -3.953, 8.167], [-1.541, 0.422, 8.167], [-7.729, 0.422, 8.167], [-6.16, -1.776, 8.536], [-6.16, -6.151, 8.536], [-6.16, 2.6, 8.536], [-11.71, -3.904, 9.136], [-5.522, 0.472, 9.136], [-5.522, -3.904, 9.136], [-9.87, -2.592, 9.112], [-3.682, 1.784, 9.112], [-3.682, -2.592, 9.112], [-9.282, -0.456, 9.768], [-9.282, -4.831, 9.768], [-3.094, -0.456, 9.768], [-7.727, -2.636, 10.044], [-7.722, -7.012, 10.034], [-7.73, 1.733, 10.044], [-5.289, -6.084, 10.665], [-5.295, 2.65, 10.658], [-5.302, -1.719, 10.672], [-7.152, -0.403, 10.681], [-7.148, -4.77, 10.68], [-0.959, -0.412, 10.658], [-10.838, -3.957, 11.256], [-4.664, 0.411, 11.257], [-4.666, -3.942, 11.264], [-9.296, -1.772, 11.636], [-9.292, -6.162, 11.609], [-3.104, -1.77, 11.646], [-8.64, -3.897, 12.16], [-2.432, 0.456, 12.153], [-8.644, 0.468, 12.167], [-6.739, -2.572, 12.342], [-6.709, -6.954, 12.252], [-6.736, 1.797, 12.318], [-6.218, -0.438, 12.897], [-6.224, -4.809, 12.907], [-6.162, 3.914, 12.849], [-10.785, -2.701, 13.134], [-4.589, 1.691, 13.087], [-4.6, -2.666, 13.121], [-8.423, -1.693, 13.73], [-8.35, -6.107, 13.638], [-2.201, -1.656, 13.736], [-4.139, -4.829, 13.724], [-10.258, -4.859, 13.753], [-4.098, -0.408, 13.766], [-7.864, -3.93, 14.26], [-1.457, 0.504, 14.173], [-7.819, 0.487, 14.237], [-4.228, -1.81, 15.933], [-7.65, 1.874, 16.248], [-4.937, 1.049, 15.853], [-6.311, -3.753, 16.136], [-3.606, -4.554, 16.172], [-7.03, -1.078, 16.059], [-8.988, -5.74, 16.157], [-6.187, -6.46, 15.535], [-9.604, -2.933, 15.92], [-8.424, -8.54, 16.382], [-11.795, -4.868, 15.867], [-5.455, -0.523, 18.318], [-2.708, -1.384, 18.508], [-6.006, 2.286, 18.386], [-7.777, -2.569, 18.357], [-4.886, -3.299, 18.425], [-8.244, 0.208, 18.458], [-10.03, -4.471, 18.382], [-7.195, -5.34, 18.357], [-10.62, -1.732, 18.35], [-9.491, -7.263, 18.492], [-6.583, -8.068, 18.377], [-6.69, 0.686, 20.721], [-3.877, -0.11, 20.721], [-1.064, -0.905, 20.721], [-8.94, -1.303, 20.721], [-6.127, -2.098, 20.721], [-3.314, -2.894, 20.721], [-11.19, -3.292, 20.721], [-8.377, -4.087, 20.721], [-5.565, -4.883, 20.721], [-10.628, -6.076, 20.721], [-7.815, -6.872, 20.721], [-4.44, -1.701, 23.074], [-7.815, 1.88, 23.074], [-5.002, 1.084, 23.074], [-6.69, -3.69, 23.074], [-3.877, -4.485, 23.074], [-7.252, -0.905, 23.074], [-8.94, -5.678, 23.074], [-6.127, -6.474, 23.074], [-9.502, -2.894, 23.074], [-8.377, -8.463, 23.074], [-11.753, -4.883, 23.074]]}, "run_times": ["search of a film's placings with PET-MAD (116 atoms): 85 s on 16 vCPUs (AMD EPYC).", "r²SCAN+rVV10 relaxation of a slab, 5 runs (44 to 116 atoms): 59 to 364 s each on 16 vCPUs (AMD EPYC, Intel Xeon)."]}